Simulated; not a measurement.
{"formula": "Rb2HgBe2Br6", "space_group": "P-1", "property": "effective masses", "method": {"name": "r²SCAN+rVV10 without spin–orbit coupling or phonons, as the bare bands' conductivity masses, averaged over each edge's carriers at 300 K", "program": "The DFT code and BoltzTraP2 26.3.1", "known_error": "We have no test on bands as narrow as its holes', whose masses depend strongly on the functional, and whose real carriers often hop as small polarons, while in our tests the electrons' masses of 12 semiconductors were 8% off HSE06's."}, "notes": ["A carrier's mass is the harmonic mean over directions.", "The distance to the next band is the least at one k-point, among the states within 0.1 eV of the edge.", "Spin–orbit coupling on its heavy atoms can change the masses markedly.", "Coordinates of k are in the reciprocal axes of the conventional cell.", "The remaining notes are on the crystal's structure and ground state.", "The gap of a halide in r²SCAN+rVV10 is typically 25 to 35% too narrow, by our tests.", "With spin–orbit coupling a gap in r²SCAN+rVV10 is usually too narrow, so it needn't be nearer the real one than the gap without."], "caution": "The crystal's structure or ground state is in some doubt; see the notes after the results.", "values": {"electron_mass_mₑ": 2.1, "electron_masses_by_direction_mₑ": {"at 6° from b": 1.1, "at 27° from [1−11]": 2.6, "at 16° from the normal to the ab plane": 5.7}, "electron_density_of_states_mass_mₑ": 3.4, "effective_density_of_conduction_states_at_300_K_per_cm3": 1.6e+20, "conduction_bottom_at": "near k = (0.42, 0.01, 0.23)", "distance_to_the_next_conduction_band_eV": 0.28, "hole_mass_mₑ": 4.1, "hole_masses_by_direction_mₑ": {"at 8° from [110]": 2.6, "at 13° from [1−10]": 3.9, "at 10° from the normal to the ab plane": 11}, "hole_density_of_states_mass_mₑ": 4.0, "effective_density_of_valence_states_at_300_K_per_cm3": 2e+20, "valence_top_at": "zone-boundary point k = (0, 0.5, 0)", "distance_to_the_next_valence_band_eV": 0.66}, "structure": {"cell": {"a": 6.947, "b": 6.735, "c": 9.242, "alpha": 77.31, "beta": 66.36, "gamma": 63.39}, "sites": [["Rb", "2i", 0.4152, 0.232, 0.7554], ["Hg", "1a", 0, 0, 0], ["Be", "2i", 0.1958, 0.3874, 0.3629], ["Br", "2i", 0.0104, 0.748, 0.4101], ["Br", "2i", 0.1641, 0.3137, 0.1622], ["Br", "2i", 0.4589, 0.733, 0.6469]], "relaxed_in": "r²SCAN+rVV10", "starting_structure": "a calculated one from the Alexandria database"}, "ground_state": {"method": "r²SCAN+rVV10", "program": "dft", "energy_above_hull_meV_per_atom": 62, "magnetic_order": "none"}, "notes_on_the_results": {"notes": ["The remaining notes are on the crystal's structure and ground state.", "The crystal's relaxation moved far from the starting structure."]}, "run_times": {"this_property": ["r²SCAN+rVV10 single point with band energies, 5 runs (11 atoms, 32 k-points): from 13 s (bands at 76 k-points) to 22 s (bands at 290 k-points) on 16 vCPUs (Intel Xeon), summing to 89 s.", "r²SCAN+rVV10 single point with band energies (11 atoms, 32 k-points, bands at 1 k-point): 9 s on 4 vCPUs (Intel Xeon).", "BoltzTraP2, band interpolation and Boltzmann transport (11 atoms, 3 bands, 599 irreducible k-points): 9 s on 4 vCPUs (AMD EPYC).", "Together these used 25 vCPU-minutes."]}}